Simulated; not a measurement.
{"formula": "Ca3HfZr2N6", "space_group": "C2/m", "property": "doping limits", "method": {"name": "r²SCAN supercells of the charged native defects, at one k-point, corrected for their size, and set against HSE06's band edges", "program": "VASP 6.6.1, with our DFT code for the band edges and the permittivity, and pydefect 0.10.1 for the correction", "known_error": "Where two crystals' limits differed by 0.75 eV or more, the one with the lower value had reached the higher measured carrier density in 26 of 26 p-type pairs, mostly against three oxides, and 36 of 47 n-type ones, and in wide gaps the limits can be too hopeful by 0.7 eV or more."}, "notes": ["The limits are from vacancies of Ca, Hf, Zr and N; interstitial Ca, Hf, Zr and N; the antisites N on Ca, N on Hf, N on Zr, Ca on N, Hf on N, Hf on Ca, Zr on N, Zr on Ca, Ca on Hf and Ca on Zr. Net charges are in brackets, with any spin. With its electrons paired, each is taken at its usual charges, or, if it has none, at growing charges of both signs, up to one that is too great for it, and beyond 4 only as far as its ions' full charges lead. Unpaired electrons are tried where one of those states has a level for them. A listed state needn't be the defect's stable one anywhere in the gap, and at a high charge may include carriers that the host traps beside it. The supercell has 72 atoms, and its images lie 9.9 Å apart. There, at one mean-value k-point, away from Γ, VASP relaxed 210 defect structures with PBEsol, and then, with r²SCAN, each defect's best at each charge that it held. A relaxation stops, often at its first step in the second functional, once it is predicted to gain under 4 meV more in the first or 8 meV in the second, and that gain is counted. One that runs out of steps may have up to 50 meV left. The size correction (after Kumagai and Oba) uses a static permittivity of 29 to 93 by axis.", "A limit is the Fermi level at which the first of these native defects costs nothing, and says nothing of whether a dopant dissolves or is shallow."], "structure": {"cell": {"a": 14.691, "b": 3.3, "c": 6.767, "beta": 105.31}, "sites": [["Ca", "2a", 0, 0, 0], ["Ca", "4i", 0.3335, 0, 0.6664], ["Hf", "2c", 0, 0, 0.5], ["Zr", "4i", 0.3337, 0, 0.1672], ["N", "4i", 0.1578, 0, 0.6016], ["N", "4i", 0.1744, 0, 0.0638], ["N", "4i", 0.4927, 0, 0.2718]], "relaxed_in": "r²SCAN", "starting_structure": "a calculated one from the Alexandria database"}, "values": {"host_band_gap_eV": 1.41, "p_type_limit_above_valence_band_eV": 0.54, "n_type_limit_below_conduction_band_eV": -1.11, "growth_for_these_limits": "the best for each doping"}, "ground_state": {"method": "r²SCAN", "program": "our DFT code", "energy_above_hull_meV_per_atom": 1, "magnetic_order": "none"}, "notes_on_the_results": {"notes": ["Aligned by the mean electrostatic potential, HSE06's valence-band top lies 0.45 eV below r²SCAN's, and its conduction-band bottom 0.12 eV above r²SCAN's, whose gap is 0.85 eV with the supercell's settings. These values leave out spin–orbit coupling, which narrows the ground state's gap by 0.02 eV. The chemical potentials are bounded by the crystal's competing phases, calculated in our DFT code with r²SCAN at 0 K, and by N₂ at 1000 K and 1 bar, with free energies from CODATA and the NIST-JANAF tables. Any lower form of its own formula is ignored.", "p-type limit: 0.54 eV, counted from the valence-band top into the gap. With the Fermi level there, Zr on Ca (2+) costs nothing. This is in the growth that favours p-type doping most, with chemical potentials, counted from the elements at 0 K, of −0.95 eV for Ca, −4.26 eV for Hf, −4.06 eV for Zr and −1.03 eV for N, in equilibrium with N₂ gas at 1000 K and 1 bar, solid CaHfN₂ from the Materials Project, solid CaZrN₂ from the Materials Project and solid Ca₄HfN₄ from the Materials Project.", "In that growth, with the Fermi level at the valence-band top, the formation energies, in the order in which the donors would pin it, are −1.08 eV for Zr on Ca (2+), −1.06 eV for Hf on Ca (2+), −0.70 eV for the N vacancy (3+), −0.32 eV for the N vacancy (2+, spin 1/2), 3.41 eV for Ca on N (5+), 4.83 eV for Hf on N (7+), 4.68 eV for Zr on N (6+, spin 1/2), 4.75 eV for Hf on N (6+, spin 1/2), 5.60 eV for Zr on N (7+), 2.67 eV for interstitial N (3+), 3.86 eV for Ca on N (4+, spin 1/2), 5.21 eV for Hf on N (5+), 5.22 eV for Zr on N (5+), 4.20 eV for interstitial Hf (4+), 4.38 eV for interstitial Zr (4+), 1.31 eV for the N vacancy (+), 2.77 eV for interstitial N (2+, spin 1/2), 5.03 eV for Ca on N (3+), 4.26 eV for interstitial Ca (2+), 3.05 eV for interstitial N (+, spin 1), 6.71 eV for N on Zr (2+, spin 1/2), 12.43 eV for Zr on N (3+), 5.80 eV for N on Ca (+), 6.41 eV for N on Hf (+) and 7.01 eV for N on Zr (+). Where a defect costs more at a greater charge, by these energies it never takes that charge with the Fermi level in the gap. Zr on Ca (2+) has 6 N at 2.29 to 2.32 Å, where Ca had 6 N at 2.48 to 2.50 Å.", "n-type limit: −1.11 eV, counted from the conduction-band bottom into the gap, and so inside the band. Only with the Fermi level there would Ca on Zr (2−) cost nothing. This is in the growth that favours n-type doping most, with chemical potentials, counted from the elements at 0 K, of 0.00 eV for Ca, −1.04 eV for Hf, −0.83 eV for Zr and −3.12 eV for N, in equilibrium with elemental Ca, solid CaHfN₂ from the Materials Project, solid CaZrN₂ from the Materials Project and solid CaZr₂N₃ from our own calculations. The limit depends on how stable solid CaZr₂N₃ really is, for which only a predicted structure was used.", "In that growth, with the Fermi level at the conduction-band bottom, the formation energies, in the order in which the acceptors would pin it, are 2.22 eV for Ca on Zr (2−), 2.32 eV for Ca on Hf (2−), 3.45 eV for the Ca vacancy (2−), 7.61 eV for the Zr vacancy (4−), 7.68 eV for the Hf vacancy (4−), 13.20 eV for N on Zr (5−), 13.30 eV for N on Hf (5−), 8.16 eV for the Zr vacancy (3−, spin 1/2), 8.27 eV for N on Ca (3−), 8.27 eV for the Hf vacancy (3−, spin 1/2), 12.73 eV for N on Zr (4−, spin 1/2), 12.81 eV for N on Hf (4−, spin 1/2), 3.74 eV for Ca on Zr (−, spin 1/2), 3.84 eV for Ca on Hf (−, spin 1/2), 12.43 eV for N on Zr (3−, spin 1), 12.63 eV for N on Hf (3−), 8.58 eV for N on Ca (2−, spin 1/2), 5.08 eV for interstitial N (−), 12.24 eV for N on Zr (2−, spin 1/2), 12.34 eV for N on Hf (2−, spin 1/2), 8.90 eV for N on Ca (−, spin 1), 12.26 eV for N on Zr (−) and 12.31 eV for N on Hf (−). Where a defect costs more at a greater charge, by these energies it never takes that charge with the Fermi level in the gap. Ca on Zr (2−) has 6 N at 2.40 Å, where Zr had 6 N at 2.26 Å.", "N on Ca (3+), N on Ca (2+), N on Hf (3+), N on Hf (2+) and N on Zr (3+) are left out, since each doesn't hold that charge here, and takes electrons from the valence band or from distant atoms. Ca on N (+), Hf on N (+), Hf on N (3+), Zr on N (+), Zr on N (4+), Zr on N (2+), the N vacancy (3−), the N vacancy (−), the N vacancy (2−), interstitial N (3−), interstitial N (2−), N on Ca (5−), N on Ca (4−), N on Hf (7−), N on Hf (6−), N on Zr (7−), N on Zr (6−), Ca on N (−), Hf on N (−) and Zr on N (−) are left out, since each doesn't hold that charge here, and gives electrons to the conduction band or to distant atoms. Whether a defect holds a charge was tested only in PBEsol or r²SCAN, so a state that is left out might be held with the Fermi level between r²SCAN's band edge and HSE06's. The n-type limit lies beyond r²SCAN's own band edge, so such a state could pin the Fermi level sooner. A hole or an electron in a wide orbital that is made of a band's own states is taken to move with that band's edge from r²SCAN to HSE06. The formation energies above include that change, which is 0.23 eV for the N vacancy (+), 0.90 eV for Zr on N (7+), 0.23 eV for N on Hf (5−), 0.12 eV for N on Hf (4−, spin 1/2), 0.23 eV for N on Zr (5−), 0.12 eV for N on Zr (4−, spin 1/2), 0.45 eV for Ca on Hf (−, spin 1/2) and 0.45 eV for Ca on Zr (−, spin 1/2). Far inside a band, a charge state that wasn't calculated can form first. So may one that the defect doesn't hold at the band's edge. Such a limit can therefore be too hopeful, by up to about 1 eV.", "The remaining notes are on the crystal's structure and ground state.", "At its size, the gap in r²SCAN is typically 20 to 40% too narrow, by our tests, and can be under half the real one."]}, "run_times": {"this_property": ["Our DFT code, r²SCAN single point (12 atoms, 64 k-points): 11 s on 4 vCPUs (AMD EPYC).", "Our DFT code, HSE06 single point with band energies (12 atoms, 96 k-points, bands at 2 k-points): 52 min on 16 vCPUs (AMD EPYC).", "Our DFT code, r²SCAN single point with band energies (12 atoms, 135 k-points, bands at 4 k-points): 20 s on 4 vCPUs (Intel Xeon).", "Our DFT code, r²SCAN DFPT Γ-point phonons, permittivity and Born charges with their ground state (12 atoms, 160 k-points, further k-points of its own for the field's response): 89 s on 16 vCPUs (AMD EPYC).", "pydefect, finite-size charge corrections, 261 runs: 2 to 4 s each on 4 vCPUs, summing to 9.7 min.", "Its runs, timed or not, include those on the perfect crystal, and any on an element, but not those behind its hull of competing phases."]}}